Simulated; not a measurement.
{"formula": "SrMgV(PO4)2", "space_group": "P-1", "property": "magnetic ground state among collinear orders", "method": {"name": "r²SCAN+U (U = 1 eV on V)", "program": "dft", "known_error": "On oxides and halides with a U in our tests, it told rightly whether a magnet has a net moment or is an antiferromagnet in 158 of 184, missed measured ordered moments by 0.3 μB on average, and gave an order to 10 of 11 that really have none. Its competing phases and elements may have used one too. Put on one zero, their energies agreed within 0.13 meV per atom in nine of ten, but about one magnetic run in fifty ended in another state."}, "notes": ["The moments are spins alone, and a site's is that within a sphere whose radius is about 0.4 of its atom's shortest bond.", "In our tests on oxides, the gap in r²SCAN with a U missed measured ones by 0.5 eV on average, and was about as often too wide as too narrow."], "caution": "Some of these results are doubtful; see the notes after them.", "values": {"magnetic_order": "antiferromagnetic", "kind_of_order_is_decided_in_this_method": true, "net_moment_μB_per_formula_unit": 0.0, "site_moments_μB": {"V": [2.21, -2.21]}, "list_of_orders": [{"order": "the ground state's order (spins opposed in all of the V–V pairs at 3.16 Å, all at 4.54 Å, none at 4.67 Å and none at 7.71 Å)", "energy_meV_per_magnetic_atom": -32}, {"order": "spins opposed in all of the V–V pairs at 3.16 Å, all at 4.54 Å, none at 4.67 Å and all at 7.71 Å", "energy_meV_per_magnetic_atom": -32}, {"order": "spins opposed in all of the V–V pairs at 3.16 Å, all at 4.54 Å, all at 4.67 Å and all at 7.71 Å", "energy_meV_per_magnetic_atom": -32}, {"order": "spins opposed in all of the V–V pairs at 3.16 Å, all at 4.54 Å, all at 4.67 Å and none at 7.71 Å", "energy_meV_per_magnetic_atom": -32}, {"order": "parallel spins", "energy_meV_per_magnetic_atom": 0}]}, "structure": {"cell": {"a": 5.507, "b": 6.86, "c": 9.312, "alpha": 111.23, "beta": 101.26, "gamma": 97.72}, "sites": [["Sr", "2i", 0.2585, 0.2999, 0.053], ["Mg", "2i", 0.0037, 0.1062, 0.3403], ["V", "2i", 0.3591, 0.6426, 0.4393], ["P", "2i", 0.1556, 0.4753, 0.6992], ["P", "2i", 0.385, 0.9236, 0.237], ["O", "2i", 0.0023, 0.2491, 0.5732], ["O", "2i", 0.0395, 0.3778, 0.3007], ["O", "2i", 0.1644, 0.9527, 0.1205], ["O", "2i", 0.2532, 0.4892, 0.8664], ["O", "2i", 0.3326, 0.6955, 0.2299], ["O", "2i", 0.3547, 0.0237, 0.7946], ["O", "2i", 0.3691, 0.0845, 0.4011], ["O", "2i", 0.3791, 0.5518, 0.6394]], "relaxed_in": "r²SCAN+U (U = 1 eV on V)", "starting_structure": "a calculated one from the Materials Project"}, "ground_state": {"method": "r²SCAN+U", "program": "dft", "energy_above_hull_meV_per_atom": 18}, "notes_on_the_results": {"notes": ["By their coarse meshes of k-points, the list's energies can be several meV off.", "Spins are opposed in all of the V–V pairs at 3.04 Å. The spins form alternating (1 −2 0) layers, 3.0 Å apart.", "This is the lowest state found from 17 collinear starts. The list's distances and energies, per V, are from rougher runs with fewer k-points, on the structure relaxed from parallel spins. With the two compared states relaxed and with the full k-points, this state lies 42 meV per V below parallel spins. The list leaves out further states, from −31 up."]}}